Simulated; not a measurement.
{"formula": "Al2WO6", "space_group": "P4_2/mnm", "property": "Seebeck coefficient against doping and temperature", "of": {"carriers": "electrons"}, "method": {"name": "Boltzmann equation at a constant relaxation time, on r²SCAN's bands with spin–orbit coupling", "program": "The DFT code and BoltzTraP2 26.3.1", "known_error": "In our only tests with gaps over 1 eV in r²SCAN, on three oxides and TiCoSb, whose gaps reach 2.2 eV, it fell short of all 14 measured coefficients, typically by a third. Our checks add no k-points between the lines that a note describes, so a value can occasionally be off by several times what they show, above all where many bands cross near an edge, as in a supercell."}, "notes": ["Each mass is that of one parabolic band with as many electrons and the same conductivity or Seebeck coefficient.", "The values without an axis are for grains of all orientations side by side.", "While one sign of carrier conducts, the coefficient depends on how the relaxation time changes with energy, and not on its length. The second set of values has scattering in proportion to the density of states, which in doped crystals missed measurements by more, nearly always falling short, and sometimes had the wrong sign.", "The highest power factor is sought among the dopings of 10¹⁷ to 10²¹ per cm³ that give the coefficient the carriers' own sign, and leave the Fermi level within 0.5 eV of the gap.", "Doping only moves the Fermi level in the static crystal's bands, which is crude at 10²¹ per cm³. Phonon drag and polarons are left out, and whether the crystal can be so doped or so heated isn't calculated.", "The remaining notes are on the crystal's structure and ground state.", "The gap in r²SCAN is typically 20 to 30% too narrow, by our tests."], "structure": {"cell": {"a": 4.486, "c": 8.604}, "sites": [["Al", "4e", 0, 0, 0.3359], ["W", "2a", 0, 0, 0], ["O", "4f", 0.3048, 0.3048, 0], ["O", "8j", 0.3017, 0.3017, 0.3338]], "relaxed_in": "r²SCAN", "starting_structure": "a calculated one from the Alexandria database"}, "values": {"net_doping_per_cm3": [1e+18, 1e+19, 1e+20, 1e+21], "seebeck_coefficient_microvolt_per_K": {"300 K": [-516, -320, -141, -39], "600 K": [-610, -412, -222, -76], "900 K": [-666, -468, -274, -107]}, "seebeck_coefficient_with_scattering_by_density_of_states_microvolt_per_K": {"300 K": [-466, -271, -99, -10], "600 K": [-553, -355, -167, -26], "900 K": [-604, -406, -212, -46]}, "seebeck_coefficient_by_axis_microvolt_per_K": {"a": {"300 K": [-514, -318, -140, -37], "600 K": [-607, -409, -218, -72], "900 K": [-662, -464, -270, -103]}, "c": {"300 K": [-517, -321, -142, -41], "600 K": [-612, -414, -224, -79], "900 K": [-668, -470, -276, -109]}}, "conductivity_over_relaxation_time_1e18_per_ohm_m_s": {"300 K": [0.026, 0.26, 2.5, 20], "600 K": [0.024, 0.24, 2.3, 19], "900 K": [0.021, 0.21, 2.1, 17]}, "conductivity_over_relaxation_time_by_axis_1e18_per_ohm_m_s": {"a": {"300 K": [0.015, 0.15, 1.4, 11], "600 K": [0.014, 0.14, 1.3, 10], "900 K": [0.012, 0.12, 1.1, 8.9]}, "c": {"300 K": [0.049, 0.49, 4.7, 38], "600 K": [0.045, 0.45, 4.4, 36], "900 K": [0.04, 0.4, 3.9, 32]}}, "undoped_seebeck_coefficient_microvolt_per_K": {"900 K": -190}, "undoped_seebeck_coefficient_with_scattering_by_density_of_states_microvolt_per_K": {"900 K": -411}, "undoped_seebeck_coefficient_by_axis_microvolt_per_K": {"a": {"900 K": 266}, "c": {"900 K": -700}}, "undoped_conductivity_over_relaxation_time_1e18_per_ohm_m_s": {"900 K": 2.3e-05}, "undoped_conductivity_over_relaxation_time_by_axis_1e18_per_ohm_m_s": {"a": {"900 K": 1.8e-05}, "c": {"900 K": 3.3e-05}}, "undoped_carriers_of_each_sign_per_cm3": {"900 K": 620000000000000.0}, "fermi_level_above_the_conduction_band_bottom_eV": {"300 K": [-0.09, -0.03, 0.05, 0.26], "600 K": [-0.24, -0.12, 0.02, 0.24], "900 K": [-0.41, -0.23, -0.04, 0.21]}, "conductivity_mass_in_electron_masses": {"300 K": [1.1, 1.1, 1.1, 1.4], "600 K": [1.2, 1.2, 1.2, 1.5], "900 K": [1.3, 1.3, 1.4, 1.7]}, "seebeck_mass_in_electron_masses": {"300 K": [1.2, 1.2, 1.2, 1.3], "600 K": [1.2, 1.2, 1.2, 1.3], "900 K": [1.3, 1.3, 1.3, 1.3]}, "highest_power_factor_over_relaxation_time_1e10_W_per_m_K2_s": {"300 K": 5.1, "600 K": 13, "900 K": 21}, "doping_at_that_power_factor_per_cm3": {"300 K": 1e+20, "600 K": 3e+20, "900 K": 5e+20}, "seebeck_coefficient_at_that_power_factor_microvolt_per_K": {"300 K": -136, "600 K": -142, "900 K": -156}, "gap_of_these_bands_eV": 2.0}, "ground_state": {"method": "r²SCAN", "program": "dft", "energy_above_hull_meV_per_atom": 13, "magnetic_order": "none"}, "notes_on_the_results": {"notes": ["The bands have a gap of 2.00 eV, against a gap of 2.01 eV without spin–orbit coupling.", "Within 0.3 eV of their bottom, the conduction bands have minima at Γ (one valley).", "The sums count the calculated bands' states within 1.2 eV of the band edges, with BoltzTraP2's limit on the Fermi function's argument (fd._FD_XMAX) set to 60. For the second set, our script finds the mean squared velocity at each energy in bins of 0.005 meV, on up to eight randomly shifted k-meshes.", "BoltzTraP2 interpolated the bands from 246 k-points that symmetry leaves distinct, and misses further points near the edges by about 1 meV. The crystal's lattice planes lie up to 8.6 Å apart, so each k-point near a band edge was put on a line of 12 across the zone, at right angles to those planes. As a check, the sums were repeated with lines of half as many, and with a Fourier series that is smoother from one line to the next, each time with other random shifts. That changes the given tables of Seebeck coefficients and conductivities by 4% or less, with a coefficient's size taken as at least 86 μV/K and at most 500.", "The undoped values hang on the gap, and the coefficient above all on the assumption that electrons and holes have the same relaxation time. At 900 K they hold only for a perfect crystal, since a real one's defects can outnumber so few carriers. At 300 and 600 K so few carriers cross the gap that they aren't given."]}, "run_times": {"this_property": ["r²SCAN+SOC single point with band energies, 4 runs (18 atoms, 75 k-points): from 14 s (bands at 55 k-points) to 51 s (bands at 165 k-points) on 16 vCPUs, summing to 94 s.", "BoltzTraP2, band interpolation and Boltzmann transport, 3 runs (18 atoms, 10 bands): from 18 s to 23 s (both of those: 246 irreducible k-points) on 4 vCPUs (AMD EPYC), summing to 60 s.", "BoltzTraP2, band interpolation and search for valleys (18 atoms, 10 bands, 87 irreducible k-points): 4 s on 4 vCPUs (AMD EPYC).", "Together these used 29 vCPU-minutes."]}}